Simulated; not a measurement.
{"formula": "EuB6", "space_group": "Pm-3m", "property": "relaxed structure and ground state", "method": {"name": "PBEsol", "program": "VASP 6.6.1", "in_general": "The crystal is relaxed with density functional theory in VASP, a plane-wave PAW code, using PBEsol, a GGA functional, with spin. DFT starts from a learned potential's guess (PET-MAD or PET-OMat) where that lies near the starting structure, and from the starting structure too where the guess goes far. A few collinear magnetic orders are tried wherever a moment survives, and the relaxation keeps the starting symmetry unless such an order lowers it. All this is at 0 K, for perfectly ordered crystals, without zero-point energy, spin–orbit coupling, a Hubbard U or long-range dispersion forces. VASP gives the energies, forces and stresses, and our own optimiser moves the atoms and the cell, with the stress corrected for the finite cutoff."}, "notes": ["Eu's 4f electrons are in the valence. Functionals often place such levels poorly, and we haven't tested PBEsol on them."], "caution": "Some of these results are doubtful; see the notes after them.", "structure": {"cell": {"a": 4.125}, "sites": [["Eu", "1a", 0, 0, 0], ["B", "6f", 0.2006, 0.5, 0.5]], "relaxed_in": "PBEsol", "starting_structure": "a measured one from the Crystallography Open Database", "before_relaxation": {"space_group": "Pm-3m", "cell": {"a": 4.19}, "sites": [["Eu", "1a", 0, 0, 0], ["B", "6f", 0.2043, 0.5, 0.5]]}}, "values": {"volume_Å3_per_atom": 10.03, "density_g_per_cm3": 5.13, "formation_energy_eV_per_atom": -0.484, "band_gap_eV": 0.0, "magnetic_order": "antiferromagnetic", "net_spin_moment_μB_per_formula_unit": 0.0, "largest_atomic_spin_moment_μB": 6.61}, "measured": ["Measured at an unlisted temperature: a = 4.190 Å (Tarascon et al., Solid State Communications, 1981; COD 1008905). The relaxed volume is 4.6% smaller. In the measured cell, the relaxed fractional coordinates put every atom within 0.02 Å of its measured place."], "notes_on_the_results": {"notes": ["Relaxed EuB₆: space group Pm-3m, 7 atoms in the primitive cell, 10.03 Å³ per atom, 5.13 g/cm³", "Neighbours: Eu has 24 B at 3.03 Å. B has 5 B (1 at 1.66 and 4 at 1.75 Å) and 4 Eu at 3.03 Å.", "Formation energy: −0.484 eV per atom, from hcp Eu (space group P6_3/mmc, ferromagnetic in PBEsol; PBEsol puts this form 12 meV per atom lower than bcc Eu) and α-rhombohedral B (space group R-3m).", "Magnetism: undecided, since the lowest states are too close to rank with confidence. One has a net moment of 6.8 μB per formula unit, and the results here are for another, which is antiferromagnetic, with no net moment. Spins are opposed in 1/3 of the Eu–Eu pairs at 4.12 Å and in 2/3 at 5.83 Å. The spins form alternating (100) layers, 4.1 Å apart. The moments within atomic spheres, whose radii are about 0.4 of each atom's shortest bond and so grow with it, are Eu ±6.61 μB.", "This is the lowest state found from four collinear starts. On the structure relaxed from parallel spins, rougher runs with fewer k-points give the states these energies in meV per Eu, by the share of Eu–Eu pairs that are opposed: parallel, 0; this order (1/3 at 4.12 Å), +0.1; 2/3 at 4.12 Å, +2.1; all at 4.12 Å, +6.9. With the full k-points, and relaxed only where that promised a gain, this state lies 6.0 meV per Eu below parallel spins. This order promised next to none, so its structure is the one to which the parallel start relaxed.", "Band gap (PBEsol): none, so it is a metal. The density of states at the Fermi level, averaged over about 0.1 eV, is 0.41 per eV per atom."]}, "run_times": {"this_calculation": ["VASP, PBEsol single point, 9 runs (spin-polarised): from 17 s (7 atoms, 432 k-points, light settings) to 2.2 min (14 atoms, 432 k-points) on 16 vCPUs, summing to 6.2 min.", "The learned potential PET-OMat, finite-difference Hessian to precondition DFT's relaxation (7 atoms): 10 s on 4 vCPUs (AMD EPYC).", "VASP, PBEsol relaxation (7 atoms, 7×7×7 k-mesh, spin-polarised, 3 steps): 42 s on 16 vCPUs (AMD EPYC).", "VASP, PBEsol single point with band energies (14 atoms, 432 k-points, bands at 108 k-points, spin-polarised): 3.2 min on 16 vCPUs (AMD EPYC).", "Together these used 2.7 vCPU-hours."]}}